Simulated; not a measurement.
{"formula": "Zr5CuSn3", "space_group": "P6_3/mcm", "property": "plasma frequency and Fermi velocity", "method": {"name": "r²SCAN", "program": "The DFT code and BoltzTraP2 26.3.1", "known_error": "In our tests on 28 metals, its plasma frequencies missed the measured ones by 13% in the median and were mostly too high, most of all in the magnets Fe and FeSn, at 1.7 and 2.6 times the measured."}, "notes": ["BoltzTraP2 interpolated the bands from 768 irreducible k-points. The sums over the Fermi surface are at 300 K, without spin–orbit coupling. The plasma frequency is Drude's, unscreened. All electrons are taken to have one mean free path λ, which isn't calculated. Correlations that make electrons heavier are left out."], "structure": {"cell": {"a": 8.651, "c": 5.869}, "sites": [["Zr", "4d", "1/3", "2/3", 0], ["Zr", "6g", 0.2616, 0, 0.25], ["Cu", "2b", 0, 0, 0], ["Sn", "6g", 0.6136, 0, 0.25]], "relaxed_in": "r²SCAN", "starting_structure": "a calculated one from the Materials Project"}, "values": {"plasma_frequency_eV": 2.57, "rms_fermi_velocity_1e5_m_per_s": 2.62, "resistivity_times_mean_free_path_1e-16_ohm_m2": 21.0, "lowest_plasma_frequency_eV": 1.83, "highest_plasma_frequency_eV": 3.62, "resistivity_times_mean_free_path_along_best_axis_1e-16_ohm_m2": 11.1, "resistivity_times_mean_free_path_along_worst_axis_1e-16_ohm_m2": 37.8}, "ground_state": {"method": "r²SCAN", "program": "dft", "energy_above_hull_meV_per_atom": 0, "magnetic_order": "none"}, "notes_on_the_results": {"notes": ["The plasma frequency is 1.83 eV in the ab plane and 3.62 along c, with a root mean square of 2.57. On their own k-mesh, these sums have 0.78 states per eV and atom at the Fermi level.", "The resistivity times λ is 37.8 × 10⁻¹⁶ Ω m² in the ab plane and 11.1 along c, with a harmonic mean of 21.0."]}, "run_times": {"this_property": ["r²SCAN single point with band energies, 9 runs (18 atoms, 175 k-points): from 13 s (bands at 35 k-points) to 76 s (bands at 768 k-points) on 16 vCPUs (AMD EPYC), summing to 5.3 min.", "BoltzTraP2, band interpolation and Boltzmann transport, 5 runs (18 atoms): from 4 s (12 bands, 35 irreducible k-points) to 9 s (12 bands, 768 irreducible k-points) on 4 vCPUs (AMD EPYC), summing to 27 s.", "Together these used 87 vCPU-minutes."]}}